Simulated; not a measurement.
{"formula": "Ag2Zn8Al3", "space_group": "P2/m", "property": "relaxed structure and formation energy", "method": {"name": "r²SCAN", "program": "dft", "known_error": "On alloys and other crystals with few anions or none in our tests, it missed measured formation enthalpies by 0.05 eV per atom and volumes by 1.5% on average. Its competing phases and elements may have used any of our builds. Put on one zero, their energies agreed within 0.13 meV per atom in nine of ten, but about one magnetic run in fifty ended in another state."}, "notes": ["DFT took every step of the relaxation. No distortion of lower symmetry was looked for, except any that an order of spins or orbitals brings, so the crystal may be unstable against one.", "The hull is built from a list of measured and predicted phases of these elements, in the same method. Most of those were relaxed by a learned potential and then loosely by DFT, which in a few left the potential's cell as it was.", "In our tests the cohesive energies of 22 transition metals missed by 0.4 eV per atom on average, and a compound carries its elements' errors in proportion.", "The states at the Fermi level are averaged over about 0.1 eV.", "A label such as Zn1 counts that element's sites, in the structure's order.", "The formation energy is relative to fcc Ag, hcp Zn and fcc Al.", "Our list of phases has no other structure of this formula, so none was compared."], "caution": "Some of these results are doubtful; see the notes after them.", "structure": {"cell": {"a": 7.185, "b": 4.624, "c": 7.243, "beta": 120.51}, "sites": [["Ag", "2m", 0.1486, 0, 0.4253], ["Zn", "2m", 0.2932, 0, 0.8541], ["Zn", "2m", 0.4303, 0, 0.291], ["Zn", "2n", 0.108, 0.5, 0.231], ["Zn", "2n", 0.2122, 0.5, 0.6447], ["Al", "1a", 0, 0, 0], ["Al", "2n", 0.3515, 0.5, 0.0662]], "relaxed_in": "r²SCAN", "before_relaxation": {"source": "a calculated one from the Alexandria database", "space_group": "P2/m", "cell": {"a": 6.867, "b": 4.495, "c": 7.887, "beta": 115.53}, "sites": [["Ag", "2m", 0.1881, 0, 0.4615], ["Zn", "2m", 0.2392, 0, 0.8183], ["Zn", "2m", 0.4102, 0, 0.2538], ["Zn", "2n", 0.1432, 0.5, 0.274], ["Zn", "2n", 0.3137, 0.5, 0.6673], ["Al", "1a", 0, 0, 0], ["Al", "2n", 0.2931, 0.5, 0.0141]]}}, "values": {"formation_energy_eV_per_atom": 0.064, "energy_above_hull_meV_per_atom": 91, "cohesive_energy_eV_per_atom": 2.11, "band_gap_eV": 0.0, "states_at_fermi_level_per_eV_per_atom": 0.23, "unenhanced_sommerfeld_coefficient_mJ_per_K2_per_mol_of_atoms": 0.55, "density_g_per_cm3": 6.57, "volume_Å3_per_atom": 15.95, "magnetic_order": "none", "dimensions_of_bonding": 3, "is_polar": false, "nearest_neighbours_Å": {"Zn–Al": 2.57, "Zn–Zn": 2.63, "Ag–Zn": 2.64, "Ag–Al": 2.7}, "neighbours": {"Ag": "8 Zn at 2.64 to 2.77 Å, 1 Al at 2.70 Å and 1 Ag at 2.84 Å", "Zn1": "5 Zn at 2.63 to 2.80 Å, 3 Al (2 at 2.69 and 1 at 2.79 Å) and 2 Ag at 2.73 and 2.77 Å", "Zn2": "2 Ag at 2.65 and 2.66 Å, 7 Zn (3 at 2.66 to 2.80 and 4 at 3.14 to 3.31 Å) and 3 Al at 2.72 Å", "Zn3": "4 Al (1 at 2.57, 2 at 2.73 and 1 at 2.88 Å), 2 Ag at 2.64 Å and 5 Zn at 2.69 to 3.14 Å", "Zn4": "7 Zn (5 at 2.66 to 2.86 and 2 at 3.31 Å), 2 Al at 2.69 and 2.75 Å and 2 Ag at 2.71 Å", "Al1": "2 Ag at 2.70 Å and 8 Zn (2 at 2.72, 4 at 2.73 and 2 at 2.79 Å)", "Al2": "8 Zn at 2.57 to 2.88 Å and 1 Al at 2.75 Å"}, "lowest_mixture_of_other_formulas": [{"formula": "AgZn5", "space_group": "P-62m", "share_of_atoms": 0.615, "formation_energy_eV_per_atom": -0.032, "structure_is_from": "OQMD"}, {"formula": "Al", "share_of_atoms": 0.231}, {"formula": "AgZn2", "space_group": "Fd-3m", "share_of_atoms": 0.154, "formation_energy_eV_per_atom": -0.048, "structure_is_by_analogy": true}], "energy_above_that_mixture_meV_per_atom": 91}, "notes_on_the_results": {"notes": ["The crystal's relaxation moved far from the starting structure.", "Started from a learned potential's guess instead, DFT relaxes the crystal into another form, which isn't clearly lower.", "No lower state came from starting with parallel spins."]}, "run_times": {"relaxation_and_ground_state": ["The learned potential PET-MAD, first guess at the structure, which DFT may not use (13 atoms): 19 s on 4 vCPUs (AMD EPYC).", "r²SCAN single point, 4 runs (13 atoms): from 15 s (150 k-points, light settings) to 18 s (48 k-points, spin-polarised) on 4 vCPUs (AMD EPYC), summing to 66 s.", "r²SCAN single point, 6 runs (13 atoms): from 6 s (160 k-points, spin-polarised, light settings) to 11 s (432 k-points) on 16 vCPUs (AMD EPYC), summing to 52 s.", "r²SCAN relaxation, 6 runs (13 atoms): from 8 s (72 k-points, 5 steps) to 27 s (180 k-points, 15 steps) on 16 vCPUs (AMD EPYC), summing to 1.7 min.", "r²SCAN single point with band energies (13 atoms, 224 k-points, bands at 328 k-points): 17 s on 16 vCPUs (AMD EPYC).", "Together these used 51 vCPU-minutes."]}}